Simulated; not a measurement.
{"material": "amorphous Si₈₈Sr₁₂ oxide", "family": "silicate, aluminate and oxynitride glasses", "design": {"Al": 0, "Mg": 0, "Sr": 12, "La": 0, "Y": 0, "Sc": 0, "Ta": 0, "Ti": 0, "nitrogen": 0}, "nominal_atomic_percent": {"Si": 30.56, "Sr": 4.17, "O": 65.28}, "method": "A learned potential (a NEP fitted to r²SCAN) cooled 16 melts of about 400 atoms from 4080 K at 7 K/ps in LAMMPS. Anions were kept from pairing in the melts, and any percentage of N in the name is of the anions. The densities and neighbours are the potential's, at 300 K, over the 16 that stayed amorphous. The mean coordination counts the anions around a cation, which lie within 2.1 Å of Si and 3.3 Å of Sr. The neighbours are counted in the same way. The rest are means over small cells, which the potential quenched faster. r²SCAN in the DFT code relaxed the atoms without spin, in a cell whose volume the potential had set, and HSE06 was run on the result. A gap lies between a cell's highest filled and lowest empty levels at Γ, so tail and defect states count. The formation energy is from the elements' crystals and O₂ and N₂ molecules, with no correction. The quench is many orders of magnitude faster than any real melt's, and the glass has no hydrogen or pores, so a deposited film may be denser or lighter. This composition may crystallise or unmix when it is really melted.", "check_against_measurements": {"summary": "This method's density was compared with 56 measurements on bulk silicate, aluminate and oxynitride glasses, of which 23 were new after the potential's last refit. It was 4% low on average and 11% low at worst, in the only glass with Ta, and a change between two glasses was off by 3.7% (root mean square). Only one glass had Ti, and every one with nitrogen also had Mg, Sr, Sc, Y or La. The number density is the same quantity over the known mean mass, so it has the same errors. No deposited film was compared, and nor was any gap, formation energy or coordination number.", "properties": {"density": {"bar": "met", "least_change_taken_as_resolved": "8%"}, "number density": {"bar": "met", "least_change_taken_as_resolved": "8%"}}}, "density_g_per_cm3": {"mean": 2.475, "standard_error": 0.012}, "atoms_per_nm3": {"mean": 65.723, "standard_error": 0.309}, "mean_coordination": {"mean": 4.293, "standard_error": 0.009}, "formation_energy_ev_per_atom": {"mean": -2.969, "standard_error": 0.007}, "r2scan_gap_ev": {"mean": 4.744, "standard_error": 0.074}, "hse06_gap_ev": {"mean": 5.815, "standard_error": 0.075}, "each_glass_density_g_per_cm3": [2.425, 2.396, 2.502, 2.452, 2.492, 2.436, 2.528, 2.539, 2.479, 2.516, 2.536, 2.466, 2.479, 2.42, 2.408, 2.526], "neighbours": {"Si": {"O": {"number": 4.005, "distance_angstrom": 1.627}}, "Sr": {"O": {"number": 6.404, "distance_angstrom": 2.67}}}, "small_cells": {"asked": 6, "relaxed": 6, "with_hse06": 6, "whose_relaxation_ended_early": 0, "with_crystalline_order": 0}, "run_times": ["a learned potential's quench at 7 K/ps in LAMMPS, 4 melts to a run, 4 runs (400 to 401 atoms): 3,763 to 4,285 s each on 4 vCPUs (AMD EPYC).", "a learned potential's quench of 6 small cells in LAMMPS (81 atoms): 284 s on 4 vCPUs (AMD EPYC).", "r²SCAN relaxation, 6 runs (80 to 81 atoms): 32 to 83 s each on 16 vCPUs (AMD EPYC, Intel Xeon).", "r²SCAN single point, 6 runs (80 to 81 atoms): 6 to 15 s each on 16 vCPUs (AMD EPYC, Intel Xeon).", "HSE06 single point, 6 runs (80 to 81 atoms): 13 to 32 s each on 16 vCPUs (AMD EPYC, Intel Xeon)."]}